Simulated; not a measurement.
{"formula": "LaMgMnSnO6", "space_group": "Pc", "property": "Bader charges", "method": {"name": "r²SCAN+U (U = 1.7 eV on Mn), with Bader's analysis of the density", "program": "our DFT code", "known_error": "In our tests on over 100 crystals, our DFT code's and VASP's mean charges of an element differed by 0.01 e in the median, and by about 0.3 e at most, in perchlorates, where our DFT code's match a calculation with all the electrons."}, "notes": ["Sites are numbered by element in the order of the structure's list, and are given only where an element's atoms differ by 0.05 e or more.", "A Bader charge is not an oxidation state: in a salt it's usually smaller, and in an alloy it also counts how the atoms share the space.", "Our own script averages the atoms' charges, and gives any maximum of the density on a bond between two like atoms of a non-metal or metalloid to those atoms.", "The values leave out spin–orbit coupling.", "The remaining notes are on the crystal's structure and ground state.", "In our tests on oxides, the gap in r²SCAN with a U missed measured ones by 0.5 eV on average, and was about as often too wide as too narrow.", "r²SCAN+U can choose the wrong magnetic order, or give one to a crystal that really has none."], "values": {"mean_charges_e": {"La": 2.14, "Mg": 1.77, "Mn": 1.82, "Sn": 2.52, "O": -1.38}, "charges_of_unlike_sites_e": {"O1": -1.35, "O2": -1.37, "O3": -1.37, "O4": -1.42, "O5": -1.39, "O6": -1.36}, "mean_basin_volumes_Å3": {"Mg": 5.3, "La": 17.2, "Mn": 8.1, "Sn": 9.8, "O": 13.2}}, "structure": {"cell": {"a": 5.31, "b": 5.493, "c": 9.609, "beta": 121.31}, "sites": [["Mg", "2a", 0, 0.1896, 0], ["La", "2a", 0.4451, 0.289, 0.4916], ["Mn", "2a", 0.2043, 0.2499, 0.7429], ["Sn", "2a", 0.7152, 0.2496, 0.2429], ["O", "2a", 0.0621, 0.0136, 0.308], ["O", "2a", 0.3404, 0.458, 0.1854], ["O", "2a", 0.4063, 0.0249, 0.6757], ["O", "2a", 0.6342, 0.2848, 1.0127], ["O", "2a", 0.8585, 0.1894, 0.4822], ["O", "2a", 0.9869, 0.4414, 0.8184]], "relaxed_in": "r²SCAN+U (U = 1.7 eV on Mn)", "starting_structure": "a guess, made by putting other elements into a known structure and scaling its cell"}, "ground_state": {"method": "r²SCAN+U", "program": "our DFT code", "energy_above_hull_meV_per_atom": 127, "magnetic_order": "antiferromagnetic"}, "run_times": {"this_property": ["Our DFT code, r²SCAN+U single point with Bader charges (20 atoms, 168 k-points, spin-polarised): 79 s on 16 vCPUs (AMD EPYC)."]}}